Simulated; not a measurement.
{"formula": "MgGeO3", "space_group": "Pbca", "property": "point defect", "of": {"defect": "Ho on Mg's site", "site": ["Mg", "8c", 0.1583, 0.1222, 0.5115]}, "method": {"name": "HSE06 supercell at one k-point, with the atoms held where r²SCAN left them after a search in PBEsol, and corrected for its size, with the 4f electrons of Ho held in the core, as many as Ho³⁺ has", "program": "VASP 6.6.1, with our DFT code for the band gap and the permittivities, and pydefect 0.10.1 for the correction", "known_error": "This sort of defect wasn't checked systematically, but donors' levels deeper than 0.1 eV were 0.3 eV from measured ones on average, and anion vacancies' 0.5 eV; any level at which the 4f shell of Ho gains or loses an electron is missing, and so is any charge that needs one."}, "notes": ["Charges from +1 to −1 were calculated, in a supercell of 160 atoms whose images lie 10.4 Å apart. There, at one mean-value k-point, away from Γ, VASP relaxed twelve defect structures with PBEsol, and then, with r²SCAN, the best at each charge that the defect held. A relaxation stops, often at its first step in the second functional, once it is predicted to gain under 4 meV more in the first or 8 meV in the second, and that gain is counted. One that runs out of steps may have up to 50 meV left. The size correction (after Kumagai and Oba) uses a static permittivity of 7.6 to 8.0 by axis. Of two sites it is on the one that is lowest at a charge of +1, by 0.13 eV in PBEsol. Its other charges were started only there, and on another site its levels may differ.", "This Ho has its usual valence at a charge of +1, so at −1 the last electrons may be trapped on the host's atoms beside it. Only the nearest neighbours are listed, so longer bonds may be left out.", "The remaining notes are on the crystal's structure and ground state.", "A real form can lie above another if it is made at high pressure or temperature. DFT can also misrank two forms, as r²SCAN puts rutile above anatase, and hcp Co above bcc.", "The gap in r²SCAN is typically 20 to 30% too narrow, by our tests."], "caution": "Some of these results are doubtful; see the notes after them.", "structure": {"cell": {"a": 5.344, "b": 18.852, "c": 8.947}, "sites": [["Mg", "8c", 0.1506, 0.1233, 0.1569], ["Mg", "8c", 0.1583, 0.1222, 0.5115], ["Ge", "8c", 0.0406, 0.7293, 0.6547], ["Ge", "8c", 0.1939, 0.0278, 0.8398], ["O", "8c", 0.0195, 0.6791, 0.1596], ["O", "8c", 0.0335, 0.6871, 0.4853], ["O", "8c", 0.1283, 0.5557, 0.678], ["O", "8c", 0.1616, 0.1931, 0.7085], ["O", "8c", 0.1696, 0.5696, 0.988], ["O", "8c", 0.184, 0.5647, 0.3379]], "relaxed_in": "r²SCAN", "starting_structure": "a calculated one from the Materials Project"}, "values": {"host_band_gap_eV": 4.99, "stable_charges": null, "transition_levels": [{"charges": "+1/-1", "above_valence_band_eV": null, "below_conduction_band_eV": null}]}, "ground_state": {"method": "r²SCAN", "program": "our DFT code", "energy_above_hull_meV_per_atom": 6, "magnetic_order": "none"}, "notes_on_the_results": {"notes": ["VASP then ran HSE06 on three of the defect's structures and on the perfect cell, with the atoms held. Those are the states that were stable in r²SCAN or might become so, and the hybrid hasn't tested any other charge. The valence-band top is the perfect cell's highest level, moved by r²SCAN's step from its k-point to the true top, and the gap of 5.0 eV is HSE06's by our DFT code.", "As the Fermi level rises through the gap, the defect's charge seems to go from +1 to −1. (+1/−1) isn't settled: at a charge of 0, the study in r²SCAN, with self-interaction taken out, traps its electron, and the hybrid binds it less than that study does, and by under 0.6 eV if at all, on a structure from that study. Whatever that state's energy, the charges +1 and −1 cross 4.51 eV above the valence-band top and 0.48 eV below the conduction-band bottom, so the donor level is at least that deep. The charge of −1 may not be stable at all, since the state at a charge of 0 may lie lower.", "Counting from the valence-band top, the study from r²SCAN's energies, in the same gap, has (+1/0) at 4.44 eV; (0/−1) at 4.44 eV. That study's energy at a charge of 0 isn't plain r²SCAN's, whose self-interaction tends to spread a carrier. The trapped electron's energy is taken from its orbital, as calculated in the same structure without that carrier. Not all of that study's levels are settled.", "At a charge of +1, it has 6 O at 2.17 to 2.28 Å, where Mg had 6 O at 2.01 to 2.26 Å. At a charge of −1, it has 6 O at 2.15 to 2.40 Å, where Mg had 6 O at 2.01 to 2.26 Å, and lies 0.4 Å off the site, and one O atom has moved 1.4 Å towards the defect's site.", "With self-interaction taken out, the study in r²SCAN traps an electron 0.56 eV from the conduction-band bottom, at a charge of 0. Methods can differ by half an eV or more on such a carrier, even on one structure.", "The 4f electrons of Ho are held in the core, so any band edge, level or trapping that they would bring is left out. At a charge of −1 the extra electrons spread widely from each of the search's usual starting structures that settled in PBEsol, whose conduction band lies too low. So four distorted starting structures were relaxed again at a k-point where that band lies 0.54 eV higher. The lowest structure that kept those electrons localised was relaxed in r²SCAN at the usual k-point, and kept them there too.", "These further numbers aren't settled. A state at a charge of 0 isn't counted, since a carrier is bound less than in r²SCAN with its self-interaction taken out. If it is counted, then by HSE06's own states, at +1, 0 and −1, (+1/0) lies 0.10 eV inside the conduction band.", "HSE06 often makes so wide a gap too narrow, by a few tenths of an eV or, in the widest, by over 2 eV, so levels may lie further from one edge or both than is given, and one just inside the true gap may be missed.", "The remaining notes are on the crystal's structure and ground state.", "The crystal lies 6 meV per atom above another structure of this formula, a measured one (COD 9000963) in space group C2/c."]}, "run_times": {"this_property": ["Our DFT code, r²SCAN single point (80 atoms, 12 k-points): 13 s on 16 vCPUs (AMD EPYC).", "Our DFT code, HSE06 single point (80 atoms, 8 k-points): 3.9 min on 32 vCPUs (AMD EPYC).", "Our DFT code, r²SCAN single point with band energies (80 atoms, 24 k-points, bands at 4 k-points): 32 s on 16 vCPUs (AMD EPYC).", "Our DFT code, r²SCAN DFPT Γ-point phonons, permittivity and Born charges with their ground state (80 atoms, 12 k-points, further k-points of its own for the field's response): 18 min on 16 vCPUs (Intel Xeon).", "pydefect, finite-size charge corrections, 22 runs: 2 to 6 s each on 4 vCPUs, summing to 62 s.", "Its runs, timed or not, include those on the perfect crystal, and the semilocal search for the defect's structures."]}}